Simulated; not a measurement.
{"formula": "C8H10K2N2Zn", "space_group": "C2/c", "property": "relaxed structure and formation energy", "method": {"name": "r²SCAN+rVV10", "program": "dft", "known_error": "On molecular and organic crystals with hydrogen in our tests, none with a Hubbard U, it put 14 formation energies 0.1 eV per atom below their measured enthalpies, and made volumes 5% too small, on average. Its competing phases and elements may have used one too. Put on one zero, their energies agreed within 0.13 meV per atom in nine of ten, but about one magnetic run in fifty ended in another state."}, "notes": ["The hull is built from a list of measured and predicted phases of these elements, in the same method. Most of those were relaxed by a learned potential and then loosely by DFT, which in a few left the potential's cell as it was.", "The formation energy leaves out zero-point energy, which matters with so much hydrogen, and in our tests those of compounds rich in N–H bonds lay 0.06 to 0.19 eV per atom below their measured enthalpies.", "An organic compound can lie far above the hull and still keep, since its bonds change only over high barriers.", "The groups are judged by their atoms' distances, and leave out bonds to metals.", "A label such as K1 counts that element's sites, in the structure's order.", "Our list of phases has no other structure of this formula, so none was compared.", "The gap in r²SCAN+rVV10 is typically 20 to 30% too narrow, by our tests."], "caution": "Some of these results are doubtful; see the notes after them.", "structure": {"cell": {"a": 14.693, "b": 12.473, "c": 7.048, "beta": 111.52}, "sites": [["K", "4c", 0.25, 0.25, 0], ["K", "4e", 0, 0.1121, 0.25], ["Zn", "4e", 0, 0.8196, 0.25], ["C", "8f", 0.0752, 0.2656, 0.6118], ["C", "8f", 0.0994, 0.0889, 0.96], ["C", "8f", 0.1259, 0.3039, 0.5241], ["C", "8f", 0.1607, 0.0329, 0.0853], ["N", "8f", 0.119, 0.4199, 0.0441], ["H", "8f", 0.059, 0.3873, 0.0616], ["H", "8f", 0.1028, 0.4174, 0.8907], ["H", "8f", 0.1189, 0.499, 0.0789], ["H", "8f", 0.1692, 0.3364, 0.4446], ["H", "8f", 0.2126, 0.0172, 0.6964]], "relaxed_in": "r²SCAN+rVV10", "before_relaxation": {"source": "a measured one from the Crystallography Open Database", "space_group": "C2/c", "cell": {"a": 14.902, "b": 12.765, "c": 7.289, "beta": 110.86}, "sites": [["K", "4c", 0.25, 0.25, 0], ["K", "4e", 0, 0.114, 0.25], ["Zn", "4e", 0, 0.8217, 0.25], ["C", "8f", 0.0771, 0.2626, 0.6162], ["C", "8f", 0.0985, 0.0879, 0.9585], ["C", "8f", 0.1279, 0.3003, 0.5373], ["C", "8f", 0.1558, 0.0339, 0.0794], ["N", "8f", 0.1218, 0.4134, 0.0555], ["H", "8f", 0.066, 0.396, 0.067], ["H", "8f", 0.098, 0.417, 0.943], ["H", "8f", 0.12, 0.471, 0.091], ["H", "8f", 0.165, 0.328, 0.472], ["H", "8f", 0.196, 0.007, 0.671]]}}, "values": {"formation_energy_eV_per_atom": 0.104, "energy_above_hull_meV_per_atom": 384, "cohesive_energy_eV_per_atom": 4.16, "band_gap_eV": 5.11, "gap_is_direct": true, "least_direct_gap_eV": 5.11, "density_g_per_cm3": 1.54, "volume_Å3_per_atom": 13.06, "magnetic_order": "none", "covalent_groups_of_non_metals_per_formula_unit": {"C2H": 4, "NH3": 2}, "dimensions_of_bonding": 3, "is_polar": false, "nearest_neighbours_Å": {"N–H": 1.02, "C–H": 1.07, "C–C": 1.22, "Zn–C": 2.01, "K–C": 2.92}, "neighbours": {"K1": "8 C at 2.92 to 3.25 Å and 2 N at 2.95 Å", "K2": "12 C at 2.93 to 3.22 Å", "Zn": "4 C (2 at 2.01 and 2 at 2.02 Å) [ZnC₄ tetrahedron, angles 106 to 117°]", "C1": "1 C at 1.22 Å, 1 Zn at 2.02 Å (C–C–Zn 171°) and 2 K at 2.99 and 3.05 Å", "C2": "1 C at 1.22 Å, 1 Zn at 2.01 Å (C–C–Zn 179°) and 3 K (1 at 2.92, 1 at 2.93 and 1 at 3.00 Å)", "C3": "1 H at 1.07 Å, 1 C at 1.22 Å and 2 K at 3.20 and 3.25 Å", "C4": "1 H at 1.07 Å, 1 C at 1.22 Å and 3 K (1 at 3.15, 1 at 3.16 and 1 at 3.22 Å)", "N": "3 H at 1.02 Å and 1 K at 2.95 Å", "H1, H2 and H3": "1 N at 1.02 Å", "H4 and H5": "1 C at 1.07 Å"}, "shortest_distances_of_other_pairs_Å": {"K–Zn": 3.55}, "lowest_mixture_of_other_formulas": [{"formula": "CH4", "space_group": "I-43m", "share_of_atoms": 0.535, "formation_energy_eV_per_atom": -0.258, "structure_is_from": "the Materials Project"}, {"formula": "K2CN2", "space_group": "C2/m", "share_of_atoms": 0.209, "formation_energy_eV_per_atom": -0.634, "structure_is_from": "the Materials Project"}, {"formula": "C", "share_of_atoms": 0.199}, {"formula": "KZn13", "space_group": "Fm-3c", "share_of_atoms": 0.045, "formation_energy_eV_per_atom": -0.1, "structure_is_from": "the Materials Project"}, {"formula": "Zn(NH2)2", "space_group": "I4_1/acd", "share_of_atoms": 0.011, "formation_energy_eV_per_atom": -0.384, "structure_is_from": "the Materials Project"}], "energy_above_that_mixture_meV_per_atom": 384}, "measured": ["The calculation began from the structure of COD 4312593 (Inorganic Chemistry, 2003, doi:10.1021/ic034629p).", "Measured: volume 14.08 Å³/atom (170 K, diffraction)."], "notes_on_the_results": {"notes": ["DFT reaches this structure both by itself and after a learned potential has taken the relaxation's first steps. No distortion of lower symmetry was looked for, except any that an order of spins or orbitals brings, so the crystal may be unstable against one.", "Its volume ends 7% smaller than in the measured structure from which it began.", "The formation energy is relative to bcc K, hcp Zn, graphite, N₂ molecules and H₂ molecules.", "No moments survive from a start with parallel spins.", "The band gap is direct, at Γ. The conduction bands are as low at a point near k = (0.33, 0, 0), to within 0.01 eV. Here k is in the reciprocal axes of the conventional cell."]}, "run_times": {"relaxation_and_ground_state": ["The learned potential PET-MAD, first guess at the structure, which DFT may not use (46 atoms): 29 s on 4 vCPUs (Intel Xeon).", "r²SCAN+rVV10 single point, 3 runs (46 atoms): from 13 s (18 k-points, spin-polarised) to 14 s (75 k-points) on 16 vCPUs (AMD EPYC), summing to 40 s.", "r²SCAN+rVV10 relaxation, 2 runs (46 atoms, 8 steps): 21 s (12 k-points) and 24 s (18 k-points) on 16 vCPUs (AMD EPYC).", "r²SCAN+rVV10 single point with band energies, 2 runs (46 atoms, 18 k-points): 8 s (bands at 16 k-points) and 29 s (bands at 50 k-points) on 16 vCPUs.", "Together these used 34 vCPU-minutes."]}}